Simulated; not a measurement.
{"formula": "CaGa2Se2S2", "space_group": "Cccm", "property": "phonon spectrum", "method": {"name": "harmonic phonons by finite displacements in r²SCAN", "program": "The DFT code for the forces and phonopy 4.13 for the interpolation, with our own scripts for the force constants and sums", "known_error": "In our tests of r²SCAN on insulators without moments, the highest optical frequency at Γ, without any longitudinal shift, was typically 1.3% from the measured one (91 crystals) and the entropy at 298 K 1.2% (62), with nine in ten within about 6 and 4%, but one soft polar mode was 30% too low."}, "notes": ["The force constants are from frozen waves at 6 distinct wavevectors, on a superlattice that is at least 12 Å across.", "The LO–TO splitting is from Born charges and ε∞ found by perturbation theory with r²SCAN.", "The sums over the modes are given whether or not the crystal survives to each temperature, and leave out anharmonicity and thermal expansion.", "An instability between the calculated wavevectors could be missed, as could a weak one to a uniform strain.", "The Debye temperature is that of a Debye spectrum with the same mean frequency, and can lie far from the usual one, which rests on the sound waves.", "The dispersion's lines are in the reciprocal axes of the conventional cell, and run from Γ up to the wave that doubles the primitive cell. A point with * is interpolated, which is least sure for the lowest branches, and can make a real mode imaginary. At ζ = 0 the longitudinal modes have their shift for that direction.", "Wavevectors q are in the reciprocal axes of the conventional cell. After ≡ comes the shortest equivalent one.", "The remaining notes are on the crystal's structure and ground state.", "The gap in r²SCAN is typically 20 to 30% too narrow, by our tests."], "structure": {"cell": {"a": 6.151, "b": 10.513, "c": 10.366}, "sites": [["Ca", "4a", 0, 0, 0.25], ["Ga", "8l", 0.0088, 0.2627, 0], ["Se", "8l", 0.2326, 0.9226, 0], ["S", "8k", 0.25, 0.25, 0.168]], "relaxed_in": "r²SCAN", "starting_structure": "a calculated one, made by putting other elements into a structure from the Materials Project or the Crystallography Open Database and relaxing it with the learned potential PET-OMat"}, "values": {"has_imaginary_modes": false, "highest_frequency_cm-1": 381, "optical_frequencies_at_gamma_cm-1": [30, 48, 68, 76, 86, 94, 97, 97, 97, 100, 108, 117, 120, 123, 133, 148, 155, 174, 174, 175, 176, 181, 191, 201, 202, 212, 223, 247, 248, 263, 265, 285, 288, 300, 301, 344, 373, 380, 381], "frequencies_at_zone_boundary_cm-1": {"q = (0, 0, 1/2)": [17, 17, 32, 32, 61, 61, 74, 74, 94, 94, 99, 99, 106, 106, 116, 116, 126, 126, 152, 152, 175, 175, 177, 177, 201, 201, 202, 202, 220, 220, 248, 248, 264, 264, 286, 286, 301, 301, 375, 375, 381, 381], "q = (1/2, 1/2, 0)": [52, 55, 57, 67, 75, 78, 82, 85, 92, 101, 105, 110, 117, 119, 120, 127, 128, 129, 134, 137, 153, 155, 172, 172, 181, 181, 209, 210, 226, 235, 243, 243, 262, 276, 291, 292, 322, 332, 358, 358, 372, 374], "q = (1, 0, 0) ≡ (0, 1, 0)": [53, 60, 64, 70, 71, 80, 82, 83, 88, 90, 90, 101, 106, 115, 116, 134, 140, 147, 149, 150, 166, 170, 172, 174, 179, 179, 206, 210, 212, 217, 266, 269, 277, 284, 285, 296, 301, 305, 344, 374, 374, 380], "q = (1/2, 1/2, 1/2)": [58, 58, 63, 66, 76, 77, 82, 84, 85, 101, 104, 115, 116, 118, 119, 125, 128, 131, 136, 136, 153, 153, 171, 172, 182, 184, 210, 211, 226, 235, 242, 243, 262, 276, 292, 292, 319, 328, 362, 363, 371, 372], "q = (1, 0, 1/2) ≡ (0, 1, 1/2)": [66, 66, 66, 66, 68, 68, 85, 85, 94, 94, 97, 97, 108, 108, 119, 119, 145, 145, 154, 154, 158, 158, 176, 176, 178, 178, 207, 207, 215, 215, 267, 267, 279, 279, 292, 292, 303, 303, 361, 361, 378, 378]}, "dispersion_cm-1": {"(ζ, 0, 0)": {"ζ = 0": [0, 0, 0, 36, 48, 68, 76, 86, 94, 97, 97, 97, 100, 115, 117, 120, 123, 133, 148, 155, 174, 175, 176, 176, 181, 191, 202, 210, 212, 223, 247, 248, 263, 265, 285, 300, 301, 344, 347, 373, 380, 381], "ζ = 1/2*": [51, 59, 63, 68, 69, 77, 82, 87, 97, 100, 100, 106, 114, 117, 124, 125, 130, 131, 137, 137, 151, 157, 171, 174, 178, 181, 208, 212, 232, 237, 238, 240, 269, 269, 291, 292, 323, 333, 357, 359, 372, 375], "ζ = 1": [53, 60, 64, 70, 71, 80, 82, 83, 88, 90, 90, 101, 106, 115, 116, 134, 140, 147, 149, 150, 166, 170, 172, 174, 179, 179, 206, 210, 212, 217, 266, 269, 277, 284, 285, 296, 301, 305, 344, 374, 374, 380]}, "(0, ζ, 0)": {"ζ = 0": [0, 0, 0, 30, 51, 68, 76, 86, 94, 97, 97, 100, 108, 117, 120, 123, 126, 133, 148, 155, 174, 174, 176, 181, 191, 194, 201, 202, 212, 223, 247, 263, 265, 285, 286, 288, 300, 303, 344, 373, 380, 381], "ζ = 1/2*": [23, 38, 55, 63, 65, 68, 73, 90, 92, 97, 98, 100, 106, 107, 118, 129, 130, 138, 149, 151, 164, 174, 179, 180, 183, 185, 203, 205, 214, 221, 264, 265, 268, 285, 285, 291, 301, 304, 344, 373, 376, 380], "ζ = 1": [53, 60, 64, 70, 71, 80, 82, 83, 88, 90, 90, 101, 106, 115, 116, 134, 140, 147, 149, 150, 166, 170, 172, 174, 179, 179, 206, 210, 212, 217, 266, 269, 277, 284, 285, 296, 301, 305, 344, 374, 374, 380]}, "(0, 0, ζ)": {"ζ = 0": [0, 0, 0, 30, 48, 68, 76, 86, 94, 97, 97, 97, 100, 108, 117, 120, 123, 133, 148, 155, 174, 174, 175, 176, 191, 201, 202, 212, 217, 223, 247, 248, 263, 265, 285, 288, 300, 301, 373, 378, 380, 381], "ζ = 1/4*": [7, 17, 26, 33, 44, 70, 76, 80, 94, 95, 97, 100, 102, 108, 116, 118, 124, 130, 149, 154, 174, 175, 175, 176, 194, 201, 202, 208, 218, 222, 247, 248, 263, 264, 285, 288, 300, 301, 374, 377, 380, 381], "ζ = 1/2": [17, 17, 32, 32, 61, 61, 74, 74, 94, 94, 99, 99, 106, 106, 116, 116, 126, 126, 152, 152, 175, 175, 177, 177, 201, 201, 202, 202, 220, 220, 248, 248, 264, 264, 286, 286, 301, 301, 375, 375, 381, 381]}}, "density_of_states": {"bin_width_cm-1": 20, "percent_of_modes": [0, 1, 5, 9, 12, 10, 7, 8, 7, 4, 7, 3, 3, 5, 5, 3, 2, 2, 8, 0]}, "mean_frequency_cm-1": 180, "mean_frequency_by_element_cm-1": {"Ca": 125, "Ga": 181, "Se": 149, "S": 238}, "debye_temperature_of_the_mean_frequency_K": 346, "widest_gap_cm-1": 0, "zero_point_energy_meV_per_atom": 33.5, "vibrational_free_energy_meV_per_atom": {"50 K": 33, "100 K": 29, "200 K": 10, "298 K": -20, "600 K": -154, "1000 K": -390}, "vibrational_entropy_J_per_K_mol_atoms": {"50 K": 4.0, "100 K": 11.8, "200 K": 24.5, "298 K": 33.4, "600 K": 50.2, "1000 K": 62.7}, "isochoric_heat_capacity_J_per_K_mol_atoms": {"50 K": 7.5, "100 K": 15.1, "200 K": 21.2, "298 K": 23.1, "600 K": 24.5, "1000 K": 24.8}, "isochoric_specific_heat_at_298_K_J_per_g_K": 0.403, "mean_on_site_force_constant_N_per_m": {"Ca": 43, "Ga": 176, "Se": 127, "S": 127}, "rms_displacement_along_one_axis_at_298_K_Å": {"Ca": 0.143, "Ga": 0.105, "Se": 0.105, "S": 0.111}, "rms_displacement_along_one_axis_at_0_K_Å": {"Ca": 0.063, "Ga": 0.044, "Se": 0.044, "S": 0.055}, "rms_displacement_by_axis_at_298_K_Å": {"Ca": {"a": 0.154, "b": 0.156, "c": 0.115}, "Ga": {"a": 0.083, "b": 0.115, "c": 0.115}, "Se": {"a": 0.096, "b": 0.1, "c": 0.119}, "S": {"a": 0.101, "b": 0.13, "c": 0.1}}}, "ground_state": {"method": "r²SCAN", "program": "dft", "energy_above_hull_meV_per_atom": 27, "magnetic_order": "none"}, "notes_on_the_results": {"notes": ["The optical frequencies at Γ are without the shift of the longitudinal modes, which takes none above the highest.", "The zone's boundary is listed only where a wave doubles the cell. The softest mode there has 40% of its kinetic energy on Se, 34% on Ga, 15% on S and 10% on Ca, and moves the atoms mostly along b.", "The spectrum has no gap wider than 6 cm⁻¹."]}, "run_times": {"this_property": ["r²SCAN single point, 15 runs (14 atoms, 64 k-points): 26 to 43 s each on 4 vCPUs (AMD EPYC), summing to 9.8 min.", "r²SCAN single point, 43 runs (28 atoms, 32 k-points): 17 to 27 s each on 16 vCPUs (AMD EPYC), summing to 16 min.", "r²SCAN DFPT permittivity and Born charges with their ground state (14 atoms, 48 k-points, further k-points of its own for the field's response): 23 s on 16 vCPUs (AMD EPYC).", "phonopy, phonon spectrum and thermal properties from given force constants (14 atoms): 3 s on 4 vCPUs (AMD EPYC).", "phonopy, phonon density of states from given force constants (14 atoms): 2 s on 4 vCPUs (AMD EPYC).", "phonopy, phonon dispersion from given force constants (14 atoms): 2 s on 4 vCPUs (AMD EPYC).", "Together these used 5.1 vCPU-hours."]}}